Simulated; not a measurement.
{"formula": "Na2CeSnBr8", "space_group": "P2/m", "property": "magnetic ground state among collinear orders", "method": {"name": "r²SCAN+rVV10", "program": "dft", "known_error": "On compounds of Ce, Yb and the actinides in our tests, it told rightly whether a magnet has a net moment or is an antiferromagnet in 29 of 41, and gave moments to 30 of 43 that have no magnetic order. Its competing phases and elements may have used any of our builds. Put on one zero, their energies agreed within 0.13 meV per atom in nine of ten, but about one magnetic run in fifty ended in another state."}, "notes": ["The moments are spins alone, and a site's is that within a sphere whose radius is about 0.4 of its atom's shortest bond.", "The values with spin–orbit coupling rest on a further run, with no atom moved and the spins started along c. All the others leave it out. A small change in Ce's spin doesn't show that the coupling matters little.", "The polarisation is averaged over about 0.1 eV.", "r²SCAN leaves the 4f electron of trivalent Ce at the Fermi level, which can make an insulator a metal. A partly filled 4f shell has several states in r²SCAN, and a calculation can end in one that is up to 0.1 eV per atom above the lowest.", "Without a U, r²SCAN+rVV10 can turn an insulating oxide or halide with moments into a metal.", "r²SCAN+rVV10 can give a metal moments that are too large, or that the real one lacks, and can choose the wrong order.", "The moment on Ce is the spin alone, without the orbital moment, which opposes the spin and is usually larger."], "caution": "Some of these results are doubtful; see the notes after them.", "structure": {"cell": {"a": 6.502, "b": 8.694, "c": 6.857, "beta": 92.78}, "sites": [["Na", "2i", 0, 0.2515, 0], ["Ce", "1g", 0.5, 0, 0.5], ["Sn", "1h", 0.5, 0.5, 0.5], ["Br", "2m", 0.245, 0, 0.1566], ["Br", "2n", 0.2386, 0.5, 0.1702], ["Br", "4o", 0.2635, 0.2516, 0.6537]], "relaxed_in": "r²SCAN+rVV10", "starting_structure": "a calculated one from the Alexandria database"}, "values": {"magnetic_order": "ferromagnetic", "kind_of_order_is_decided_in_this_method": false, "net_moment_μB_per_formula_unit": 0.79, "magnetisation_T": 0.024, "site_moments_μB": {"Ce": 0.76}, "spin_polarisation_at_fermi_level_percent": 59, "with_spin_orbit": {"sizes_of_spin_moments_μB": {"Ce": 0.67}, "net_spin_moment_μB_per_formula_unit": 0.43}, "without_it_on_the_same_k_points": {"sizes_of_spin_moments_μB": {"Ce": 0.76}, "net_spin_moment_μB_per_formula_unit": 0.79}, "list_of_orders": [{"order": "parallel spins", "energy_meV_per_magnetic_atom": 0}, {"order": "spins opposed in none of the Ce–Ce pairs at 6.50 Å, none at 6.86 Å and all at 8.69 Å", "energy_meV_per_magnetic_atom": 0.0}, {"order": "spins opposed in all of the Ce–Ce pairs at 6.50 Å, all at 6.86 Å and none at 8.69 Å", "energy_meV_per_magnetic_atom": 0.3}, {"order": "spins opposed in all of the Ce–Ce pairs at 6.50 Å, none at 6.86 Å and all at 8.69 Å", "energy_meV_per_magnetic_atom": 28}]}, "ground_state": {"method": "r²SCAN+rVV10", "program": "dft", "energy_above_hull_meV_per_atom": 82}, "notes_on_the_results": {"notes": ["By their coarse meshes of k-points, the list's energies can be several meV off.", "The magnetic order is undecided, since the lowest states are too close to rank with confidence. One of them has opposed spins and no net moment, and the values are for another.", "This is the lowest state found from ten collinear starts. The list's distances and energies, per Ce, are from rougher runs with fewer k-points, on the structure relaxed from parallel spins. With the full k-points, and relaxed only where that promised a gain, the best other state lies 0.1 meV per Ce higher. The list leaves out further states, from +28 up.", "The ground state's Fermi level lies about 0.3 eV below a gap of about 0.6 eV, with 1 hole between them for every 12 atoms. It isn't a half-metal: the majority spin has a gap of 0.69 eV, but the Fermi level lies 0.24 eV below it.", "Spin–orbit coupling takes the ground state's density of states at the Fermi level from 0.71 to 0.31 per eV per atom. So large a change may come from a sharp peak, and is then unreliable."]}}